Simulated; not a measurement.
{"formula": "Y2GeO5", "space_group": "C2/c", "property": "Seebeck coefficient against doping and temperature", "of": {"carriers": "holes"}, "method": {"name": "Boltzmann equation at a constant relaxation time, on HSE06's bands with spin–orbit coupling, as our own script fitted them to its levels and r²SCAN's", "program": "The DFT code and BoltzTraP2 26.3.1", "known_error": "In our only tests with gaps over 1 eV in r²SCAN, on three oxides and TiCoSb, whose gaps reach 2.2 eV, it fell short of all 14 measured coefficients, typically by a third. Our checks add no k-points between the lines that a note describes, so a value can occasionally be off by several times what they show, above all where many bands cross near an edge, as in a supercell."}, "notes": ["Each mass is that of one parabolic band with as many holes and the same conductivity or Seebeck coefficient.", "While one sign of carrier conducts, the coefficient depends on how the relaxation time changes with energy, and not on its length. The second set of values has scattering in proportion to the density of states, which in doped crystals missed measurements by more, nearly always falling short, and sometimes had the wrong sign.", "The highest power factor is sought among the dopings of 10¹⁷ to 10²¹ per cm³ that give the coefficient the carriers' own sign, and leave the Fermi level within 0.5 eV of the gap.", "Doping only moves the Fermi level in the static crystal's bands, which is crude at 10²¹ per cm³. Phonon drag and polarons are left out, and whether the crystal can be so doped or so heated isn't calculated.", "The remaining notes are on the crystal's structure and ground state.", "The gap in r²SCAN is typically 20 to 30% too narrow, by our tests."], "caution": "Some of these results are doubtful; see the notes after them.", "values": {"net_doping_per_cm3": [1e+18, 1e+19, 1e+20, 1e+21], "seebeck_coefficient_microvolt_per_K": {"300 K": [708, 509, 311, 111], "600 K": [747, 548, 349, 145], "900 K": [775, 577, 378, 178]}, "seebeck_coefficient_with_scattering_by_density_of_states_microvolt_per_K": {"300 K": [706, 508, 310, 124], "600 K": [750, 552, 353, 148], "900 K": [768, 569, 370, 166]}, "seebeck_coefficient_by_axis_microvolt_per_K": {"best conducting": {"300 K": [711, 513, 314, 115], "600 K": [745, 547, 348, 141], "900 K": [766, 568, 369, 165]}, "second": {"300 K": [670, 471, 271, 60], "600 K": [738, 540, 342, 160], "900 K": [820, 622, 425, 244]}, "third": {"300 K": [null, null, null, null], "600 K": [null, null, null, null], "900 K": [null, null, null, null]}}, "conductivity_over_relaxation_time_1e18_per_ohm_m_s": {"300 K": [0.0075, 0.075, 0.74, 6.6], "600 K": [0.0058, 0.058, 0.58, 5.2], "900 K": [0.0044, 0.044, 0.44, 3.9]}, "conductivity_over_relaxation_time_by_axis_1e18_per_ohm_m_s": {"best conducting": {"300 K": [0.02, 0.2, 2.0, 18], "600 K": [0.016, 0.16, 1.6, 14], "900 K": [0.012, 0.12, 1.2, 10]}, "second": {"300 K": [0.002, 0.02, 0.2, 1.3], "600 K": [0.0012, 0.012, 0.12, 0.97], "900 K": [0.001, 0.01, 0.1, 0.92]}, "third": {"300 K": [null, null, null, null], "600 K": [null, null, null, null], "900 K": [null, null, null, null]}}, "fermi_level_below_the_valence_band_top_eV": {"300 K": [-0.16, -0.1, -0.04, 0.04], "600 K": [-0.36, -0.24, -0.12, 0.02], "900 K": [-0.58, -0.4, -0.22, -0.03]}, "conductivity_mass_in_electron_masses": {"300 K": [3.8, 3.8, 3.8, 4.3], "600 K": [4.8, 4.8, 4.9, 5.5], "900 K": [6.4, 6.4, 6.5, 7.3]}, "seebeck_mass_in_electron_masses": {"300 K": [5.2, 5.2, 5.1, 4.1], "600 K": [3.6, 3.5, 3.5, 2.9], "900 K": [3.0, 3.0, 2.9, 2.6]}, "highest_power_factor_over_relaxation_time_1e10_W_per_m_K2_s": {"300 K": 10, "600 K": 12, "900 K": 12}, "doping_at_that_power_factor_per_cm3": {"300 K": 4e+20, "600 K": 6e+20, "900 K": 8e+20}, "seebeck_coefficient_at_that_power_factor_microvolt_per_K": {"300 K": 181, "600 K": 194, "900 K": 195}, "gap_of_these_bands_eV": 5.86}, "structure": {"cell": {"a": 14.874, "b": 6.837, "c": 10.466, "beta": 121.89}, "sites": [["Y", "8f", 0.0351, 0.2422, 0.4648], ["Y", "8f", 0.1376, 0.1281, 0.837], ["Ge", "8f", 0.1847, 0.4056, 0.3086], ["O", "8f", 0.0168, 0.0973, 0.8973], ["O", "8f", 0.0841, 0.4958, 0.1344], ["O", "8f", 0.1167, 0.2028, 0.3232], ["O", "8f", 0.1965, 0.1541, 0.6757], ["O", "8f", 0.2042, 0.4259, 0.9461]], "relaxed_in": "r²SCAN", "starting_structure": "a measured one from the Crystallography Open Database"}, "ground_state": {"method": "r²SCAN", "program": "dft", "energy_above_hull_meV_per_atom": 0, "magnetic_order": "none"}, "notes_on_the_results": {"notes": ["The bands are r²SCAN's, corrected by a fit to HSE06's own levels at 36 k-points. Near the edges the fit misses a point that is left out of it by about 5 meV, on average.", "The bands have a gap of 5.86 eV, against a gap of 4.82 eV in r²SCAN with spin–orbit coupling.", "Within 0.3 eV of their top, the valence bands have maxima at Γ (one valley) and at a point near k = (0.19, 0.17, −0.49) (one valley, 0.20 eV lower). Here k is in the reciprocal axes of the conventional cell. Valleys with a barrier of under 15 meV between them count as one. Where two bands cross, the interpolation can make the crossing look like a valley.", "The sums count the calculated bands' states within 1.2 eV of the band edges, with BoltzTraP2's limit on the Fermi function's argument (fd._FD_XMAX) set to 60. For the second set, our script finds the mean squared velocity at each energy in bins of 0.005 meV, on up to eight randomly shifted k-meshes.", "BoltzTraP2 interpolated the bands from 1,365 k-points that symmetry leaves distinct, and misses further points near the edges by about 1 meV. The crystal's lattice planes lie up to 8.9 Å apart, so each k-point near a band edge was put on a line of 16 across the zone, at right angles to those planes. As a check, the sums were repeated with lines of half as many, and with a Fourier series that is smoother from one line to the next, each time with other random shifts. That changes the given tables of Seebeck coefficients and conductivities by 4% or less, with a coefficient's size taken as at least 86 μV/K and at most 500. Any that it changes by over 5%, or doesn't give, is null, as is an axis's coefficient wherever its conductivity is. So is any mass or power factor that rests on one, or itself changes by over 10%, or whose best doping isn't settled. The values along an axis are null wherever it conducts under 2% as well as the best, since the fit's errors of a few meV can exceed the bands' own dispersion along it.", "The values without an axis are for grains of all orientations side by side. In so low a symmetry the axes are the conductivity's principal ones, which are found anew at each doping and temperature. It can conduct under 5% as well along the third as it does at best, so the coefficient there is of little use."]}, "run_times": {"this_property": ["r²SCAN+SOC single point with band energies, 27 runs (32 atoms, 24 k-points): from 17 s (bands at 6 k-points) to 2.4 min (bands at 60 k-points) on 16 vCPUs, summing to 41 min.", "Gaussian-process model of a hybrid's correction to the bands, 3 runs: 1 to 2 s each on 4 vCPUs (Intel Xeon), summing to 5 s.", "HSE06+SOC single point with band energies, 5 runs (32 atoms, 12 k-points, bands at 6 k-points, light settings): 1.7 to 4.8 min each on 32 vCPUs, summing to 16 min.", "BoltzTraP2, band interpolation and Boltzmann transport, 3 runs (32 atoms, 23 bands): from 42 s to 53 s (both of those: 1,365 irreducible k-points) on 4 vCPUs (Intel Xeon), summing to 2.4 min.", "BoltzTraP2, band interpolation and search for valleys (32 atoms, 23 bands, 114 irreducible k-points): 3 s on 4 vCPUs (Intel Xeon).", "Together these used 19 vCPU-hours."]}}